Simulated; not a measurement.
{"title": "On bare α-Al₂O₃(0001), TaCl₅ converts the oxide: one Al atom leaves with Cl ligands, and the rest of the reagent stays", "sort": "conversion", "process": "A model of a step in thermal atomic layer etching. Materials and reagents are varied systematically, so this pair needn't be a known or workable etch.", "surface": "bare α-Al₂O₃(0001). The reacting atom is one of the top Al atoms, chosen for its low coordination. It starts with 3 O as neighbours.", "notation": "Each energy is that of its equation's right side less the left, so it's negative where energy is released. What isn't in square brackets is a gas.", "series": [{"series": "On oxides, TaCl₅ converts the oxide: a metal atom leaves with Cl ligands, and the rest of the reagent stays", "what_changes": "the surface", "here": "bare α-Al₂O₃(0001)"}, {"series": "On bare α-Al₂O₃(0001), a reagent converts the oxide: one Al atom leaves with Cl ligands, and the rest of the reagent stays", "what_changes": "the reagent", "here": "TaCl₅"}], "method": {"slab": "The slab was cut from the bulk crystal, with 4 Al–O₃–Al layers, of which the lowest is held. Its back is bare and relaxed. For this record DFT relaxed all but the 35 held atoms of the slab's 140 (Al₅₆O₈₄), in a periodic cell of 12.58 by 12.58 Å at 120° (1.37 nm²) that is 27.5 Å high.", "dft": "Plane-wave PAW DFT in our DFT code, with a cutoff of 570 eV (around which the plane waves fade out), the Γ point alone, Gaussian smearing of 0.02 eV and a dipole correction. Each gas is one molecule in a box, at the same cutoff. Structures were converged on r²SCAN+rVV10's own forces, to 0.03 eV/Å unless a doubt says otherwise, by our optimiser, in which a learned potential only chooses the next point. Each energy is then a single point with a search for lower electronic states, magnetic ones included. The values in HSE06-D3(BJ), rev-vdW-DF2, RPBE and ωB97M-V are such single points on r²SCAN+rVV10's structures, and not those methods' own minima or saddles. RPBE has no dispersion term, so can put a state that dispersion binds, as it does a large adsorbed molecule, far too high.", "search": "Each changed surface was searched with the potential PET-MAD-S 1.6, learned from r²SCAN without spin, with D3(BJ) added, in 432 relaxations from random starts, short hot dynamics, ligands placed anew and hops of anions. Only forms in which every ligand is whole and bonded to some metal atom or the new centre, and no other metal atom has moved by over 1.6 Å, were counted. Those counts include a deeper search, from new starts and with more moves of anions, for the surface with 1 Ta in place of its Al atom, and 2 Cl adsorbed. Molecules' shapes and spins were searched with the learned potential OrbMol-v2. DFT relaxed the lowest one or few of each, and its own lowest is given. A lower form may exist."}, "known_errors": ["This sort of step hasn't been checked against measurements on surfaces.", "A search with twice the effort and another seed led DFT to a form of one of the changed surfaces over 0.1 eV lower in 11 of 46 repeated cases (by up to 1.33 eV). Those repeats were made without any deeper search. On halides, slabs with 1.5 to 2.1 times the atoms changed 12 cases' energies by 0.076 eV on average (2.1% of their mean size), and by at most 0.22. VASP, on the same structures and where it found the same total moments, changed 26 cases' energies by 0.035 eV on average (1.3% of their mean size), and by at most 0.18. A finer k-mesh changed 24 cases' energies by 0.007 eV on average (0.2% of their mean size), and by at most 0.08.", "With two or more ligands on the atom, one search alone can miss a far lower form. ", "Molecules and crystals passed our check of the changes between like cases, against measured or tabulated enthalpies, which include the vibrations that these energies lack. r²SCAN+rVV10's mean errors, with their shares of the enthalpies' mean size, were 0.17 eV (5%) for 19 sublimations of halides, 0.10 eV (9%) for 13 gaseous dimers and adducts, 0.31 eV (33%) for 9 gas reactions that each exchange two to four F for Cl (half of it from InF₃ alone) and 0.33 eV (35%) for 4 reactions that form gaseous acetylacetonates. In the first two groups its values mostly lie above the enthalpies. On r²SCAN+rVV10's structures the four shares were 4, 8, 50 and 52% in HSE06-D3(BJ); 11, 10, 39 and 46% in rev-vdW-DF2; 43, 42, 41 and 53% in RPBE; 4, 5, 35 and 24% in ωB97M-V.", "Energies are electronic ones, extrapolated to no smearing, with no zero-point, thermal or entropy terms and no spin–orbit coupling. They hold for this slab and coverage, and the slab's size wasn't varied for this case.", "These are differences between minima. No barrier was calculated, nor any decomposition of the ligands, and each gas is the one written molecule, though some would condense or form larger ones.", "A conversion counts from the free reagent and the bare surface, so it includes the binding of all that stays. The merely adsorbed reagent may lie far lower, so a negative value doesn't show that the oxide is etched."], "values": [{"quantity": "energy of the conversion", "definition": "[the starting surface] + TaCl₅ → [the surface with 1 Ta in place of its Al atom, and 2 Cl adsorbed] + AlCl₃", "eV": {"r²SCAN+rVV10": -2.14, "HSE06-D3(BJ)": -2.3, "rev-vdW-DF2": -2.04, "RPBE": -2.12, "ωB97M-V": -2.29}, "agreement": "The 4 methods with dispersion agree on the sign, and span 0.26 eV, or 12% of r²SCAN+rVV10's value. RPBE, without dispersion, has the same sign as r²SCAN+rVV10."}], "states": {"about": "All of these are r²SCAN+rVV10's, unless a key names another method. An atom's number is its place in the cell, and a bonded neighbour is any atom within about 1.3 times the sum of the covalent radii. A slab's gap and edges are those of the whole thin slab at its k-points, surface states and underside included, so they aren't the material's own. Where a molecule has no bound empty level, its LUMO is a state of its box. The dipole is the whole cell's, and is positive where its positive end is on top. Numbers differ from state to state. Positions are those of the reacting atom, its ligands and their bonded neighbours, or of the atoms around a vacancy, with the vacuum along +z.", "each": [{"state": "the starting surface", "formula": "Al₅₆O₈₄", "bonded_neighbours_Å": {"Al139": "O130 1.69, O126 1.69, O118 1.69"}, "bonds_that_tie_it_to_the_surface_Å": {"Al139": [1.69, 1.69, 1.69]}, "bader_charges_e": {"Al139": 2.55}, "gap_eV": {"r²SCAN+rVV10": 5.37, "HSE06-D3(BJ)": 6.18}, "band_edges_from_the_vacuum_eV": {"r²SCAN+rVV10": {"highest_filled": -6.65, "lowest_empty": -1.28}, "HSE06-D3(BJ)": {"highest_filled": -7.37, "lowest_empty": -1.19}}, "dipole_e_Å": 0.01, "positions_Å": "O118 10.56 3.56 12.62; O126 8.71 5.81 12.62; O130 7.69 3.08 12.62; Al139 8.98 4.15 12.76"}, {"state": "TaCl₅", "formula": "TaCl₅", "bonded_neighbours_Å": {"Ta1": "Cl5 2.27, Cl4 2.27, Cl6 2.27, Cl2 2.32, Cl3 2.32"}, "bader_charges_e": {"Ta1": 2.56, "Cl6": -0.5}}, {"state": "the surface with 1 Ta in place of its Al atom, and 2 Cl adsorbed", "formula": "Al₅₅TaO₈₄Cl₂", "bonded_neighbours_Å": {"Ta140": "O118 1.82, O130 1.82, O126 1.83, Cl141 2.29"}, "bonds_that_tie_it_to_the_surface_Å": {"Ta140": [1.82, 1.82, 1.83]}, "ligands'_bonds_to_metal_atoms_Å": ["Cl: Cl141–Ta140 2.29", "Cl: Cl142–Al138 2.13"], "bader_charges_e": {"Ta140": 2.83, "Cl141": -0.58, "Cl142": -0.86, "sum over the ligands": -1.44}, "gap_eV": {"r²SCAN+rVV10": 3.98, "HSE06-D3(BJ)": 5.08}, "band_edges_from_the_vacuum_eV": {"r²SCAN+rVV10": {"highest_filled": -6.91, "lowest_empty": -2.92}, "HSE06-D3(BJ)": {"highest_filled": -7.6, "lowest_empty": -2.52}}, "dipole_e_Å": -0.63, "positions_Å": "O118 10.54 3.60 12.68; O126 8.69 5.76 12.67; O130 7.72 3.07 12.66; Al138 9.88 -0.50 13.27; Ta140 8.98 4.13 13.44; Cl141 8.96 4.17 15.72; Cl142 9.86 -0.42 15.40"}, {"state": "AlCl₃", "formula": "AlCl₃", "bonded_neighbours_Å": {"Al1": "Cl3 2.07, Cl2 2.07, Cl4 2.07"}, "bader_charges_e": {"Al1": 2.44, "Cl2": -0.81, "Cl3": -0.81, "Cl4": -0.81}, "homo_lumo_gap_eV": {"r²SCAN+rVV10": 6.52, "HSE06-D3(BJ)": 7.15}, "positions_Å": "Al1 7.82 7.93 7.70; Cl2 9.74 7.46 7.12; Cl3 6.27 7.79 6.35; Cl4 7.44 8.53 9.64"}]}, "run_times": ["r²SCAN+rVV10 relaxation in our DFT code, with the learned potential PET-MAD choosing the steps, 2 runs (140 to 142 atoms): 36 to 59 s each on 16 vCPUs (AMD EPYC, Intel Xeon).", "r²SCAN+rVV10 single point in our DFT code, with a search for lower electronic states, 2 runs (140 to 142 atoms): 47 to 78 s each on 16 vCPUs (AMD EPYC).", "search for low forms with the learned potential PET-MAD and D3(BJ), 4 runs (142 atoms): 1,375 to 5,005 s each on 16 vCPUs (AMD EPYC, Intel Xeon).", "search for low forms with the learned potential PET-MAD and D3(BJ) (140 atoms): 2,277 s on 32 vCPUs (Intel Xeon).", "rev-vdW-DF2 single point in our DFT code, with a search for lower electronic states, 2 runs (140 to 142 atoms): 32 to 82 s each on 16 vCPUs (AMD EPYC, Intel Xeon).", "RPBE single point in our DFT code, with a search for lower electronic states, 2 runs (140 to 142 atoms): 20 to 44 s each on 16 vCPUs (AMD EPYC, Intel Xeon).", "HSE06-D3(BJ) single point in our DFT code, with a search for lower electronic states, 2 runs (140 to 142 atoms): 12 to 16 s each on one H200.", "ωB97M-V single point in our DFT code, with a search for lower electronic states, 2 runs (140 to 142 atoms): 20 to 23 s each on one H200.", "search for a molecule's low forms with the learned potential OrbMol-v2, 2 runs (4 to 6 atoms): 10 to 12 s each on 8 vCPUs (AMD EPYC, Intel Xeon).", "r²SCAN+rVV10 relaxation of a molecule in our DFT code, with the learned potential OrbMol-v2 choosing the steps, 2 runs (4 to 6 atoms): 15 to 29 s each on 16 vCPUs (AMD EPYC).", "r²SCAN+rVV10 single point of a molecule in our DFT code, with a search for lower electronic states, 2 runs (4 to 6 atoms): 30 to 105 s each on 8 vCPUs (AMD EPYC).", "rev-vdW-DF2 single point of a molecule in our DFT code, with a search for lower electronic states, 2 runs (4 to 6 atoms): 22 to 66 s each on 8 vCPUs (AMD EPYC).", "RPBE single point of a molecule in our DFT code, with a search for lower electronic states, 2 runs (4 to 6 atoms): 10 to 36 s each on 8 vCPUs (AMD EPYC).", "HSE06-D3(BJ) single point of a molecule in our DFT code, with a search for lower electronic states (6 atoms): 8 s on one H200.", "ωB97M-V single point of a molecule in our DFT code, with a search for lower electronic states (6 atoms): 14 s on one H200.", "HSE06-D3(BJ) single point of a molecule in our DFT code, with a search for lower electronic states (4 atoms): 23 s on 8 vCPUs (AMD EPYC).", "ωB97M-V single point of a molecule in our DFT code, with a search for lower electronic states (4 atoms): 54 s on 8 vCPUs (AMD EPYC)."]}